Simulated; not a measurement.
{"formula": "CsCdScF6", "space_group": "Imma", "property": "relaxed structure and formation energy", "method": {"name": "r²SCAN", "program": "dft", "known_error": "On oxides and halides in our tests, it missed measured formation enthalpies by 0.07 eV per atom and volumes by 1% on average. Its competing phases and elements may have used any of our builds. Put on one zero, their energies agreed within 0.13 meV per atom in nine of ten, but about one magnetic run in fifty ended in another state."}, "notes": ["A learned potential took the relaxation's first steps, and DFT finished it. No distortion of lower symmetry was looked for, except any that an order of spins or orbitals brings, so the crystal may be unstable against one.", "The hull is built from a list of measured and predicted phases of these elements, in the same method. Most of those were relaxed by a learned potential and then loosely by DFT, which in a few left the potential's cell as it was.", "In our tests the cohesive energies of 22 transition metals missed by 0.4 eV per atom on average, and a compound carries its elements' errors in proportion.", "A label such as F1 counts that element's sites, in the structure's order.", "The formation energy is relative to bcc Cs, hcp Cd, hcp Sc (ferromagnetic in r²SCAN, unlike the real metal; the moments lower that metal by about 40 meV per Sc atom) and F₂ molecules.", "Our list of phases has no other structure of this formula, so none was compared.", "The gap of a halide in r²SCAN is typically 25 to 35% too narrow, by our tests."], "structure": {"cell": {"a": 7.732, "b": 7.875, "c": 10.976}, "sites": [["Cs", "4e", 0, 0.25, 0.6233], ["Cd", "4c", 0.25, 0.25, 0.25], ["Sc", "4a", 0, 0, 0], ["F", "4e", 0, 0.25, 0.3423], ["F", "4e", 0, 0.25, 0.9583], ["F", "16j", 0.1844, 0.0327, 0.1256]], "relaxed_in": "r²SCAN", "before_relaxation": {"source": "a calculated one from the Alexandria database", "space_group": "Imma", "cell": {"a": 7.855, "b": 7.969, "c": 11.182}, "sites": [["Cs", "4e", 0, 0.25, 0.6202], ["Cd", "4c", 0.25, 0.25, 0.25], ["Sc", "4a", 0, 0, 0], ["F", "4e", 0, 0.25, 0.3422], ["F", "4e", 0, 0.25, 0.9597], ["F", "16j", 0.1835, 0.0326, 0.1246]]}}, "values": {"formation_energy_eV_per_atom": -3.412, "energy_above_hull_meV_per_atom": 20, "cohesive_energy_eV_per_atom": 4.64, "band_gap_eV": 5.32, "gap_is_direct": false, "least_direct_gap_eV": 5.4, "density_g_per_cm3": 4.02, "volume_Å3_per_atom": 18.57, "magnetic_order": "none", "dimensions_of_bonding": 3, "is_polar": false, "nearest_neighbours_Å": {"Sc–F": 2.0, "Cd–F": 2.18, "Cs–F": 3.08}, "neighbours": {"Cs": "10 F at 3.08 to 3.82 Å [8 more F at 3.96 to 4.04 Å]", "Cd": "6 F (2 at 2.18 and 4 at 2.25 Å) [CdF₆ octahedron, angles 81 to 99°]", "Sc": "6 F (4 at 2.00 and 2 at 2.02 Å) [ScF₆ octahedron]", "F1": "2 Cd at 2.18 Å (125° apart) and 1 Cs at 3.08 Å", "F2": "2 Sc at 2.02 Å (154° apart) and 1 Cs at 3.68 Å", "F3": "1 Sc at 2.00 Å, 1 Cd at 2.25 Å (Sc–F–Cd 133°) and 2 Cs at 3.30 and 3.82 Å"}, "shortest_distances_of_other_pairs_Å": {"Cd–Cd": 3.87, "Cd–Sc": 3.89, "Sc–Sc": 3.94}, "lowest_mixture_of_other_formulas": [{"formula": "CsScF4", "space_group": "Pmmn", "share_of_atoms": 0.667, "formation_energy_eV_per_atom": -3.9, "structure_is_by_analogy": true}, {"formula": "CdF2", "space_group": "Fm-3m", "share_of_atoms": 0.333, "formation_energy_eV_per_atom": -2.495, "structure_is_from": "the Materials Project"}], "energy_above_that_mixture_meV_per_atom": 20}, "notes_on_the_results": {"notes": ["Through its 6 F, Cd shares corners with 2 Cd (Cd–F–Cd 125°) and 4 Sc. Through its 6 F, Sc shares corners with 4 Cd and 2 Sc (Sc–F–Sc 154°). That count leaves out Cs.", "No moments survive from a start with parallel spins.", "The band gap is indirect, from the zone-boundary point k = (0, 0, 1) to Γ. The least direct gap lies at Γ. Here k is in the reciprocal axes of the conventional cell."]}, "run_times": {"relaxation_and_ground_state": ["The learned potential PET-MAD, first guess at the structure, which DFT may not use (18 atoms): 17 s on 4 vCPUs (Intel Xeon).", "r²SCAN single point, 2 runs (18 atoms): 19 s (3×3×3 k-mesh, spin-polarised) and 31 s (5×5×5 k-mesh) on 4 vCPUs (Intel Xeon).", "r²SCAN relaxation (18 atoms, 3×3×3 k-mesh, 5 steps): 25 s on 4 vCPUs (Intel Xeon).", "r²SCAN single point with band energies (18 atoms, 3×3×3 k-mesh, bands at 58 k-points): 14 s on 16 vCPUs (Intel Xeon).", "r²SCAN single point with band energies (18 atoms, 3×3×3 k-mesh, bands at 8 k-points): 16 s on 4 vCPUs (Intel Xeon).", "Together these used 11 vCPU-minutes."]}}